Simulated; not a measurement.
{"formula": "V2MoB4", "space_group": "Immm", "property": "Bader charges", "method": {"name": "r²SCAN, with Bader's analysis of the density", "program": "our DFT code", "known_error": "In our tests on over 100 crystals, our DFT code's and VASP's mean charges of an element differed by 0.01 e in the median, and by about 0.3 e at most, in perchlorates, where our DFT code's match a calculation with all the electrons."}, "notes": ["Sites are numbered by element in the order of the structure's list, and are given only where an element's atoms differ by 0.05 e or more.", "A Bader charge is not an oxidation state: in a salt it's usually smaller, and in an alloy it also counts how the atoms share the space.", "Our own script averages the atoms' charges, and gives any maximum of the density on a bond between two like atoms of a non-metal or metalloid to those atoms.", "Electrons between the atoms, as in an electride, count as an atom's unless the density has a maximum there."], "structure": {"cell": {"a": 3.009, "b": 3.087, "c": 13.321}, "sites": [["V", "4i", 0, 0, 0.1873], ["Mo", "2b", 0, 0.5, 0.5], ["B", "4i", 0, 0, 0.359], ["B", "4j", 0.5, 0, 0.4313]], "relaxed_in": "r²SCAN", "starting_structure": "a calculated one from the Alexandria database"}, "values": {"mean_charges_e": {"V": 1.11, "Mo": 1.03, "B": -0.81}, "charges_of_unlike_sites_e": {"B1": -0.89, "B2": -0.73}, "mean_basin_volumes_Å3": {"V": 8.9, "Mo": 11.2, "B": 8.2}}, "ground_state": {"method": "r²SCAN", "program": "our DFT code", "energy_above_hull_meV_per_atom": 52, "magnetic_order": "none"}, "repeats": [{"of": "Bader's analysis", "report": ["The program critic2 divided VASP's r²SCAN density of our DFT code's structure among the atoms by Bader's method.", "Bader charges, in e, as each element's mean: V +1.08, Mo +0.98 and B −0.79.", "Where an element's atoms differ, their charges by site are: B1 −0.86 and B2 −0.71."]}], "run_times": {"this_property": ["Our DFT code, r²SCAN single point with Bader charges (7 atoms, 1,600 k-points): 23 s on 4 vCPUs (AMD EPYC)."]}}